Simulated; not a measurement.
{"formula": "LiSrWF8", "space_group": "I-4", "property": "relaxed structure and formation energy", "method": {"name": "r²SCAN+U (U = 3 eV on W)", "program": "dft", "known_error": "On oxides and halides with a U in our tests, it missed measured formation enthalpies by 0.03 eV per atom and volumes by 1% on average. Its competing phases and elements may have used any of our builds. Put on one zero, their energies agreed within 0.13 meV per atom in nine of ten, but about one magnetic run in fifty ended in another state."}, "notes": ["A learned potential took the relaxation's first steps, and DFT finished it. No distortion of lower symmetry was looked for, except any that an order of spins or orbitals brings, so the crystal may be unstable against one.", "The values with spin–orbit coupling rest on a further run, with no atom moved and the spins started along c. All the others leave it out.", "The hull is built from a list of measured and predicted phases of these elements, in the same method. Most of those were relaxed by a learned potential and then loosely by DFT, which in a few left the potential's cell as it was.", "The energies of the metals with a U, and of O₂, F₂ and Cl₂, each have a shift that is fitted to measured formation enthalpies.", "In our tests on fluorides of Cr and Co, the method favoured the metal's higher valence by about 0.2 eV per metal atom, which bears on the energy above the hull.", "A label such as F1 counts that element's sites, in the structure's order.", "The formation energy is relative to bcc Li, fcc Sr (ferromagnetic in r²SCAN, unlike the real metal; the moments lower that metal by about 8 meV per Sr atom), W's fitted energy and F₂'s fitted energy.", "Our list of phases has no other structure of this formula, so none was compared.", "The formation energy isn't corrected for spin–orbit coupling.", "The gap in r²SCAN+U may be too narrow, but a U on Mo or W can also open a gap in a crystal that is really a metal.", "The magnetic orders were compared without spin–orbit coupling, which is strong on W, and can change which is lowest.", "r²SCAN+U can choose the wrong magnetic order, or give one to a crystal that really has none.", "A U can give moments to a compound with one d electron that really has none, as it does the metal SrVO₃, and VO₂, whose ions really pair."], "caution": "Some of these results are doubtful; see the notes after them.", "values": {"formation_energy_eV_per_atom": -3.273, "energy_above_hull_meV_per_atom": 11, "band_gap_eV": 3.38, "gap_is_direct": true, "least_direct_gap_eV": 3.38, "density_g_per_cm3": 4.94, "volume_Å3_per_atom": 13.16, "magnetic_order": "ferromagnetic", "kind_of_order_is_decided_in_this_method": false, "net_moment_μB_per_formula_unit": 1.0, "band_gap_with_spin_orbit_eV": 3.3, "dimensions_of_bonding": 3, "is_polar": false, "nearest_neighbours_Å": {"Li–F": 1.89, "W–F": 1.97, "Sr–F": 2.45}, "neighbours": {"Li": "4 F at 1.89 Å [LiF₄, with angles of 98 and 136°]", "Sr": "8 F (4 at 2.45 and 4 at 2.54 Å) [distorted SrF₈ triangular dodecahedron]", "W": "8 F (4 at 1.97 and 4 at 2.04 Å) [WF₈ triangular dodecahedron]", "F1": "1 W at 1.97 Å and 1 Sr at 2.45 Å", "F2": "1 Li at 1.89 Å, 1 W at 2.04 Å and 1 Sr at 2.54 Å"}, "shortest_distances_of_other_pairs_Å": {"Li–W": 3.6, "Li–Sr": 3.78, "Sr–W": 3.78}, "lowest_mixture_of_other_formulas": [{"formula": "LiWF6", "space_group": "P-1", "share_of_atoms": 0.727, "formation_energy_eV_per_atom": -2.921, "structure_is_from": "OQMD"}, {"formula": "SrF2", "space_group": "Fm-3m", "share_of_atoms": 0.273, "formation_energy_eV_per_atom": -4.254, "structure_is_from": "the Materials Project"}], "energy_above_that_mixture_meV_per_atom": 11}, "structure": {"cell": {"a": 5.095, "c": 11.152}, "sites": [["Li", "2a", 0, 0, 0], ["Sr", "2c", 0, 0.5, 0.25], ["W", "2b", 0, 0, 0.5], ["F", "8g", 0.1332, 0.1951, 0.6401], ["F", "8g", 0.1888, 0.7122, 0.0631]], "relaxed_in": "r²SCAN+U (U = 3 eV on W)", "before_relaxation": {"source": "a calculated one, made by putting other elements into a structure from the Materials Project or the Crystallography Open Database and relaxing it with the learned potential PET-OMat", "space_group": "I-4", "cell": {"a": 5.191, "c": 11.371}, "sites": [["Li", "2a", 0, 0, 0], ["Sr", "2c", 0, 0.5, 0.25], ["W", "2b", 0, 0, 0.5], ["F", "8g", 0.1399, 0.1952, 0.641], ["F", "8g", 0.1927, 0.7146, 0.0628]]}}, "notes_on_the_results": {"notes": ["The lowest orders that were compared lie within 1 meV per magnetic atom of each other, so in this method the crystal would order only below about 10 K, if at all, unless other pairs of spins couple more strongly.", "Through its 4 F, Li shares corners with 4 Sr and 4 W. Through its 8 F, Sr shares edges with 4 W, and corners with 4 Li. Through its 8 F, W shares edges with 4 Sr, and corners with 4 Li.", "The magnetic order is undecided, since the lowest states are too close to rank with confidence.", "Occupations of the d shells' natural orbitals, out of 1 for each spin, with U = 3 eV on W: W, majority 0.98, 0.29 × 2, 0.27 × 2 and minority 0.27 × 3, 0.25, 0.15.", "The electrons with a U may settle in several states, and this is the lowest that a search found in this cell.", "The band gap is direct, at the zone-boundary point k = (0.5, 0.5, 0). Both edges of the gap belong to the majority spin. Here k is in the reciprocal axes of the conventional cell."]}, "run_times": {"relaxation_and_ground_state": ["r²SCAN+U single point, 11 runs: from 5 s (11 atoms, 32 k-points, spin-polarised, light settings) to 51 s (22 atoms, 128 k-points, spin-polarised) on 4 vCPUs, summing to 3.4 min.", "r²SCAN+U search for the lowest filling of the orbitals, 2 runs (11 atoms, 16 k-points, spin-polarised, light settings): 4 to 23 s each on 4 vCPUs.", "r²SCAN+U relaxation (11 atoms, 75 k-points, spin-polarised, 5 steps): 24 s on 4 vCPUs (Intel Xeon Platinum 8488C).", "r²SCAN+U single point with band energies, 3 runs (11 atoms, spin-polarised): from 30 s (256 k-points, bands at 5 k-points) to 58 s (4×4×4 k-mesh, bands at 14 k-points) on 4 vCPUs, summing to 2.3 min.", "r²SCAN+U+SOC single point with band energies (11 atoms, 4×4×4 k-mesh, bands at 14 k-points): 12 s on 16 vCPUs (AMD EPYC).", "Together these used 29 vCPU-minutes."]}}